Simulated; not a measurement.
{"formula": "TiO2", "space_group": "P4_2/mnm", "property": "the elastic constants, and the bulk, shear and Young's moduli", "method": {"name": "small strains, starting from the crystal as relaxed in optB86b-vdW", "program": "VASP 6.6.1", "run_in": "optB86b-vdW", "as_run": ["VASP strained the relaxed crystal, in optB86b-vdW."], "in_general": "The cell is strained slightly along each independent direction, its atoms are relaxed, and the elastic constants are read from the stresses, in the ground state's own method and magnetic order. The moduli are Hill's means for a dense polycrystal at 0 K. They say how a perfect crystal gives at first, and nothing of when it yields or breaks. Our DFT code, VASP or ABINIT gives the forces and stresses, and our own scripts fit the constants to them. Outside our DFT code they also relax the atoms, and they correct VASP's stress for its cutoff."}, "notes": ["VASP strained the relaxed crystal, in optB86b-vdW."], "caution": "Some of these results are doubtful; see the notes after them.", "values": {"bulk_modulus_in_GPa": 221, "shear_modulus_in_GPa": 109, "Young's_modulus_in_GPa": 280}, "structure": {"cell": {"a": 4.611, "c": 2.955}, "sites": [["Ti", "2a", 0, 0, 0], ["O", "4f", 0.3043, 0.3043, 0]], "relaxed_in": "optB86b-vdW", "starting_structure": "a measured one from the Crystallography Open Database"}, "notes_on_the_results": {"notes": ["Elastic constants in GPa (atoms relaxed under strains of about 1%, x along a and y in the plane of a and b): C₁₁ = 268, C₁₂ = 193, C₁₃ = 156, C₃₃ = 486, C₄₄ = 119, C₆₆ = 225.", "A polycrystal, by Hill's mean: bulk modulus 221 GPa, shear modulus 109 GPa, Young's modulus 280 GPa, Poisson's ratio 0.29. The crystal is so anisotropic that the mean is only a rough guide, since Reuss's and Voigt's bounds put the shear modulus between 90.2 and 127 GPa."]}, "run_times": {"this_calculation": ["The learned potential PET-OMat, finite-difference Hessian to precondition DFT's relaxation, 5 runs (6 atoms): 9 s each on 4 vCPUs (AMD EPYC), summing to 45 s.", "VASP, optB86b-vdW relaxation in a fixed cell for the elastic constants, 5 runs (6 atoms, 300 k-points): from 44 s (2 steps) to 2.3 min (4 steps) on 16 vCPUs, summing to 7.0 min.", "Together these used 1.9 vCPU-hours."]}}